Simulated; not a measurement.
{"title": "A matched pair for the selective deposition of HfO₂: Hf(MeCp)₂Me(OMe), with no inhibitor, on Ru(0001) and on HfO₂", "precursor": "Hf(MeCp)₂Me(OMe) [methoxo(methyl)bis(methylcyclopentadienyl)hafnium]", "series": ["Selective deposition: each precursor, with no inhibitor, on two surfaces. The first is bare Ru(0001), and the second is amorphous HfO₂ with 6.7 OH per nm²"], "method": "Plane-wave PAW DFT, on periodic slabs. Learned potentials quenched any glass and proposed the poses and paths, and r²SCAN+rVV10 refined the lowest, so it gives the structures, bond lengths and charges. The other functionals' energies are single points on those structures, with hybrids only where the slab has a gap. A lower pose or path may exist, and only a few sorts of first reaction were searched.", "known_errors": "Such calculations failed our test of whether they predict a measured selectivity. A kinetic rule, which we fixed beforehand, turned their energies into a call of growth on one surface, on the other, or with no selectivity. It was right for 22 of 50 published cases (44%), where always saying “no selectivity” is right for 25. Of the 25 selective cases it got 6 and had 3 backwards, and it called 9 of the other 25 selective. Where all the functionals agreed it was right for 19 of 38. On 24 further cases it got 11, as does that same guess. This tests the slabs, the energies and that rule together, and says nothing of any one energy's accuracy. The simpler comparisons of rates that are given here weren't tested themselves, and neither they nor the methods' agreement should be read as a forecast of whether or where a film grows. Each surface is one small, ideal patch, which is taken to stay as it is. A rate is that of the most reactive site that was found, however scarce, so a face with few such sites can seem as reactive as one with many. Steps, grain boundaries, dirt, later reactions, the precursor's decomposition in the gas and the growth of nuclei are left out, so a ratio of first steps' rates isn't a film's selectivity. This method's transition states missed our check against measurements: r²SCAN+rVV10 put 18 of 19, mostly of small molecules on silicon and metals, lower against the gas than experiments do, and was off by 0.38 eV on average (76% of their mean size, or 3.7 decades in a rate at 250 °C), and rev-vdW-DF2 by 0.30 eV (59%). A second check judged r²SCAN+rVV10's mean errors by pass marks that we fixed beforehand. Its measurements are mostly of small molecules, and its desorptions mostly of weakly bound ones, near 200 K. The 55 free-energy barriers to desorption from metals were 22% off, mostly too high, which passes, but is no better than guessing one value for all (rev-vdW-DF2 was 30% off, mostly too low, and misses). Without Au and Ag r²SCAN+rVV10's error is 32%, which would miss. The 31 on bare oxides and graphite were 18% off, which passes (rev-vdW-DF2 was 29% off, and misses). The 20 prefactors of desorption were 1.5 decades off, mostly too high, which only just passes, but is no better than guessing one value for all. The 16 free-energy barriers to a first reaction on metals were 26% off, mostly too low, which misses (rev-vdW-DF2 was 26% off, mostly too low, and misses). The 14 free-energy barriers to a layer's decomposition on metals were 51% off, mostly too high, which misses, and is no better than guessing one value for all (rev-vdW-DF2 was 50% off, and misses). The worst was four times too high, in a perfect layer that left its fragments no free site, and 3 more layers gave no value. The 10 chances that a precursor reacts at a collision were 4.2 decades off, too high in 8, which misses, and is no better than guessing one value for all (rev-vdW-DF2 was 4.0 decades off, too high in 8, and misses). About half of those references are our estimates from the dose that saturates a face, whereas the calculation is for its best site. The 12 chances that H₂ or CH₄ reacts at a collision with a metal were 1.6 decades off, too high in 12, which passes (rev-vdW-DF2 was 1.0 decades off, too high in 10, and passes). The 43 full layers' densities were 27% off, which misses. On metals the outcome was right for 42 of 43 molecules that react on heating, and 18 of 27 that leave whole, which misses. Another 5 of its slowest cases hadn't ended. No rate was checked for a precursor of Mo, Ru or Hf, on a native oxide, or for any precursor on a layer.", "definitions": "Energies are electronic ones, in eV, with no zero-point term. A binding energy, a top and a reaction energy count from the surface and the molecule apart, and are negative where they lie lower. A reaction's top is its highest saddle, or what stands in for one, and its products may lie higher still. Its barrier is that top above the whole molecule's bound state, as it's given. No barrier was searched between that state and the gas or a path's start, so the desorption barrier is taken as the binding's size. A reaction's values are those of the site where its path was followed, and its product may lie lower at another. A table of the fastest reaction's rates takes each method's own fastest at each temperature. A star marks what is bound to the surface, and ·H a molecule or ligand that has taken up a hydrogen.", "rates": {"about": "Rates are by transition-state theory, from each named method's energies on r²SCAN+rVV10's structures, with a value for each temperature. The spread is the range of the methods' logarithms. rev-vdW-DF2 and optB88-vdW are close kin, so their agreement shows little. Gases are ideal, with their translation, rigid rotation, symmetry number and spin. Calculated vibrations are r²SCAN+rVV10's harmonic ones, of the whole molecule and of the surface's light atoms that it engages. A small imaginary one counts as real, and any under 50 cm⁻¹ is raised to that. Estimated vibrations come from a rule of ours, which turns a gas's rigid motions into soft vibrations and is fitted to calculated ones, so their prefactors are only typical ones. On 919 calculated states, most of them outside that fit, it misses the free energy's thermal part by 12% on average (about 13-fold in a rate at 280 °C), and by far more with bulky ligands, so it's shifted to match a like calculated state where there is one. Every site is taken to cover 0.2 nm², to match the calculated one, to ignore its neighbours and to trap each molecule that strikes it while it's empty. Desorption follows from that by detailed balance. “At once” marks a constant over kT/h, about 10¹³ s⁻¹, where this theory fails and no spread is given. A reaction's rate is how fast an unreacted site is converted for good, if that were its only reaction. A product can fall back until its by-product leaves, or until a further step uses it up, which is assumed to take a second. Only the time that a site spends unreacted is counted, so a rate can exceed that step's. An H atom that splits off an arriving molecule on a metal is assumed not to return. The rate includes the wait for a molecule, so it can't exceed the collisions, and methods that all reach that limit may still differ on the barrier. Tunnelling, other conformers and a weakly bound molecule's free gliding are left out, so the spread isn't the whole error. These are single steps on an ideal face, and not rates of growth.", "celsius": [150, 250, 350], "pressures_Pa": {"precursor": 10}}, "surfaces": {"Ru(0001)": {"is": "bare Ru(0001)", "work_function_eV": {"r²SCAN+rVV10": 5.15}}, "HfO₂": {"is": "amorphous HfO₂ with 6.7 OH per nm²", "note": "This is one patch of 1.2 nm² of one glass, whose sites differ from each other and from other patches'.", "slab's_band_edges_from_the_vacuum_eV": {"r²SCAN+rVV10": {"highest_filled": -5.69, "lowest_empty": -1.4}, "HSE06-D3(BJ)": {"highest_filled": -6.39, "lowest_empty": -1.07}}}}, "precursor_on_the_clean_surfaces": {"Ru(0001)": {"cell": "1.01 nm², 64 atoms before the gas, 3×3 k-points and 540 eV", "doubts": ["Some of these results are doubtful; see the notes after them."], "whole_molecule": {"held_by": "2 bonds between its Hf and the face's Ru, 4 bonds between its C and the face's Ru, 1 bond between its H and the face's Ru and 1 bond between its O and the face's Ru", "shortest_distances_Å": {"its Hf to the face's Ru": 2.86, "its C to the face's Ru": 2.14, "its H to the face's Ru": 1.84}, "its_most_stretched_bond": "Hf–C, by 27%", "bader_charge_of_the_bound_molecule_e": -0.1, "binding_energy_eV": {"r²SCAN+rVV10": -2.46, "rev-vdW-DF2": -1.85, "optB88-vdW": -1.74, "spread": "0.72 eV (29%)"}, "vibrations": "calculated", "desorption": {"log10_prefactor_per_second_at_250_C": 21.5, "log10_rate_constant_per_second": {"r²SCAN+rVV10": [-8.8, -3.0, 1.0], "rev-vdW-DF2": [-1.5, 2.9, 5.9], "optB88-vdW": [-0.1, 4.0, 6.8], "spread": [8.7, 7.0, 5.8]}}}, "fastest_reaction_by_r²SCAN+rVV10_at_250_C": {"equation": "Hf(MeCp)₂Me(OMe) → C₁₄H₁₉HfO* + H*, by C–H scission", "doubts": ["Some of these results are doubtful; see the notes after them."], "sort": "scission of one of its C–H bonds", "lengths_at_its_top_Å": {"C–H, parting": 1.51}, "bader_charge_of_the_gas's_atoms_at_its_end_e": -0.52, "reaction_energy_eV": {"r²SCAN+rVV10": -3.2, "rev-vdW-DF2": -2.58, "optB88-vdW": -2.44, "spread": "0.76 eV (24%)"}, "vibrations": "calculated", "log10_prefactor_per_second_at_250_C": 13.2, "notes_on_the_results": {"doubts": ["On its path the molecule comes near its periodic image, so the values include that contact."]}}, "other_reactions": [{"equation": "Hf(MeCp)₂Me(OMe) → Hf(MeCp)₂(OMe)* + Me*", "no_result": "DFT followed it, but its top, its product or its rate was unsound, so its values are left out. As calculated it wasn't clearly faster than those that are given, though it might be."}], "notes_on_the_results": {"doubts": ["The bound molecule comes within 2.8 Å of its periodic image, so its energy includes that contact.", "The bound molecule has a bond far longer than in the gas (Hf–C, by 27%), so it's only loosely called whole."]}}}, "comparison": {"about": "These are calculated steps on ideal slabs, and no forecast of whether or where a film grows, even where the methods agree. A rule that we built on such steps called 22 of 50 published cases of selective deposition rightly (44%), where always saying “no selectivity” gets 25. What follows comes from the same states as the rates above. The precursor's uptake is how often an empty site gains it for at least a second. Where the bound molecule stays that long, every collision is assumed to count, less any that a calculated saddle before that state turns back. Otherwise it's the collisions times the chance of its likeliest reaction that leaves its central atom there. It has a range where a product can fall back or carry that atom off, or where the whole molecule, if it ignored its neighbours, would fill most sites but leaves within a second, as the further step that uses that state up takes a second or no time. Where r²SCAN+rVV10 has a by-product leave within that second, its calculated exit is the further step, and gives no range.", "log10_of_the_precursor's_uptake_on_Ru(0001)_over_that_on_HfO₂": {"r²SCAN+rVV10": ["0.0 to 1.3", 2.6, 3.3], "rev-vdW-DF2": [3.9, 4.4, 4.9], "optB88-vdW": ["0.0 to 1.1", "0.0 to 2.1", 2.8], "spread": [3.9, 4.4, 2.1]}, "at_250_C": "By r²SCAN+rVV10, on Ru(0001) the precursor binds by 2.5 eV and stays, and is assumed to be taken up at every collision, which is an upper limit, as any barrier on its way in is left out. On Ru(0001) its bound state already has a bond far longer than in the gas, and so is partly reacted. On HfO₂ the precursor is taken up by reacting (O–H* + Hf(MeCp)₂Me(OMe) → O–Hf(MeCp)₂Me* + MeOH), at about 10^1 s⁻¹. On HfO₂ that reaction may have an easier way than the one that is given, so the rate may be too low. Its calculated uptake is at least tenfold faster on Ru(0001) by r²SCAN+rVV10 and rev-vdW-DF2, but left undecided between the two by optB88-vdW. It's over 1 s⁻¹ on both by r²SCAN+rVV10 and optB88-vdW."}, "run_times": {"about": "Measured hours of all the calculations that this pair draws on, most of which other records share. A card is a GPU.", "programs": ["dft", "dft", "PET-MAD-S 1.6.0", "dft-python", "simple-dftd3 1.7"], "r²SCAN+rVV10": {"core_hours": 762.44}, "rev-vdW-DF2": {"core_hours": 34.14}, "optB88-vdW": {"core_hours": 41.43}, "HSE06-D3(BJ)": {"core_hours": 7.46, "card_hours": 0.09}, "ωB97M-V": {"core_hours": 12.96, "card_hours": 0.24}, "searches, and other runs": {"core_hours": 185.41, "card_hours": 0.12}}}